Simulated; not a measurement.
{"formula": "KThP3O10", "space_group": "P2_12_12_1", "property": "orbital make-up of the electronic states", "method": {"name": "r²SCAN, with Löwdin's projections of the states", "program": "our DFT code", "known_error": "In our tests on 61 crystals, our DFT code and VASP agreed within 0.05 eV on a centre and 1 point on a share nine times in ten, but another choice of orbitals often changes a share by 10 to 60% of itself, and typically moves a centre by 0.1 eV, or by 0.3 for an early metal's d and 0.7 for a metal's p."}, "notes": ["Our DFT code projects the states on free atoms' orbitals, made orthogonal by Löwdin's method, and our own script averages over energy, so counts and shares are approximate.", "A shell's centre is the mean energy of the middle 80% of its filled states, over all its element's atoms, and its marks are the means around their 10% and 90% points. Its count includes its share of the bonds, so a formally empty shell has one too.", "What a shell has below the lowest energy that is counted, as in the 2s bands of N, O and F, is left out, so its count can be short.", "Energies are from the valence-band top, and states are counted down to −12 eV, or −17 for K 3p. A shell may have gaps between its marks, so its centre is a mean and needn't be a level. Weight in a distant band can pull a mark far out, and the centre too.", "The shares of the highest filled and the lowest empty state are means over any states that are degenerate with them. Those within 0.3 eV can differ, since a flatter band nearby can outweigh that state.", "In reality the 5f states of Th are much changed by spin–orbit coupling and by correlation, which are left out, so their figures are only a rough guide.", "The rest of the states lies in shells that aren't named, such as most elements' outer s, or in no orbital, as between the atoms. Most metals' empty p shells aren't projected on, so their neighbours' counts and shares take in part of that weight.", "The d shell of Th is wide enough to take in part of the neighbours' states, so its weight in the filled states can be too high.", "The f shell of Th is empty in the free atom, so its count is mixed in from other states, and its weight in the filled states depends much on the projection.", "r²SCAN puts the empty f levels of Th too low, so their share of the lowest empty states can be too high.", "These states are calculated without spin–orbit coupling, which would split Th 5f and Th 6d.", "The remaining notes are on the crystal's structure and ground state.", "The gap in r²SCAN is typically 20 to 30% too narrow, by our tests.", "With spin–orbit coupling a gap in r²SCAN is usually too narrow, so it needn't be nearer the real one than the gap without."], "caution": "The crystal's structure or ground state is in some doubt; see the notes after the results.", "structure": {"cell": {"a": 8.25, "b": 10.064, "c": 10.21}, "sites": [["K", "4a", 0.1576, 0.0142, 0.0806], ["Th", "4a", 0.1119, 0.4973, 0.0982], ["P", "4a", 0.0239, 0.6214, 0.759], ["P", "4a", 0.2003, 0.2675, 0.3738], ["P", "4a", 0.2284, 0.7487, 0.3663], ["O", "4a", 0.0113, 0.5336, 0.8775], ["O", "4a", 0.0927, 0.5583, 0.638], ["O", "4a", 0.1022, 0.3667, 0.295], ["O", "4a", 0.1222, 0.8631, 0.408], ["O", "4a", 0.1314, 0.1287, 0.3759], ["O", "4a", 0.1289, 0.7501, 0.795], ["O", "4a", 0.1492, 0.1807, 0.7618], ["O", "4a", 0.1468, 0.6403, 0.2889], ["O", "4a", 0.1714, 0.2995, 0.9809], ["O", "4a", 0.2448, 0.3192, 0.5087]], "relaxed_in": "r²SCAN", "starting_structure": "a calculated one from the Materials Project"}, "values": {"filled_shells": {"K 3p": {"electrons_per_atom": 6.0, "centre_eV": -11.3, "lower_mark_eV": -11.4, "upper_mark_eV": -11.2}, "Th 6d": {"electrons_per_atom": 1.3, "centre_eV": -4.06, "lower_mark_eV": -6.5, "upper_mark_eV": -1.3}, "Th 5f": {"electrons_per_atom": 0.6, "centre_eV": -2.51, "lower_mark_eV": -5.6, "upper_mark_eV": -0.6}, "P 3p": {"electrons_per_atom": 1.1, "centre_eV": -5.24, "lower_mark_eV": -9.4, "upper_mark_eV": -2.2}, "O 2p": {"electrons_per_atom": 4.9, "centre_eV": -2.71, "lower_mark_eV": -6.4, "upper_mark_eV": -0.5}}, "shares_within_0.3_eV_of_the_valence_band_top_percent": {"O 2p": 97, "Th 5f": 1, "the rest": 2}, "shares_within_0.3_eV_of_the_conduction_band_bottom_percent": {"Th 5f": 93, "O 2p": 2, "Th 6d": 2, "P 3p": 1, "the rest": 2}, "shares_of_the_highest_filled_state_percent": {"O 2p": 97, "Th 5f": 1, "the rest": 1}, "shares_of_the_lowest_empty_state_percent": {"Th 5f": 93, "O 2p": 1, "P 3p": 1, "Th 6d": 1, "the rest": 3}}, "ground_state": {"method": "r²SCAN", "program": "our DFT code", "energy_above_hull_meV_per_atom": 0, "magnetic_order": "none"}, "notes_on_the_results": {"notes": ["The highest energy at which K 3p holds most of the states is −11.22 eV, and the next band begins 0.65 eV above that.", "The remaining notes are on the crystal's structure and ground state.", "The ground state's band edges weren't searched for again with spin–orbit coupling, so its gap with that may be too wide."]}, "run_times": {"this_property": ["Our DFT code, r²SCAN single point with density of states (60 atoms, 3×3×3 k-mesh, 252-point k-mesh for the density of states): 6.1 min on 16 vCPUs (AMD EPYC)."]}}